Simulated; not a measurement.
{"formula": "Y3AuZn", "space_group": "Cmcm", "property": "orbital make-up of the electronic states", "method": {"name": "r²SCAN, with Löwdin's projections of the states", "program": "our DFT code", "known_error": "In our tests on 61 crystals, our DFT code and VASP agreed within 0.05 eV on a centre and 1 point on a share nine times in ten, but another choice of orbitals often changes a share by 10 to 60% of itself, and typically moves a centre by 0.1 eV, or by 0.3 for an early metal's d and 0.7 for a metal's p."}, "notes": ["Our DFT code projects the states on free atoms' orbitals, made orthogonal by Löwdin's method, and our own script averages over energy, so counts and shares are approximate.", "A shell's centre is the mean energy of the middle 80% of its filled states, over all its element's atoms, and its marks are the means around their 10% and 90% points. Its count includes its share of the bonds, so a formally empty shell has one too.", "In our tests against measurement (in arXiv:1505.05245 and arXiv:2007.11150), r²SCAN put the d states of Zn and Cd 1.6 to 3.2 eV too high.", "Energies are from the Fermi level, and states are counted down to −12 eV, or −17 for Y 4d and Zn 3d. A shell may have gaps between its marks, so its centre is a mean and needn't be a level. Weight in a distant band can pull a mark far out, and the centre too.", "Densities of states are of both spins, and are converged to about 5%, except beside narrow peaks and in dips. Those at the Fermi level are averaged over about 0.1 eV, so beside a steep edge they take in its tail.", "The rest of the states lies in shells that aren't named, such as most elements' outer s, or in no orbital, as between the atoms. Most metals' empty p shells aren't projected on, so their neighbours' counts and shares take in part of that weight.", "The d shell of Y is wide enough to take in part of the neighbours' states, so its weight in the filled states and at the Fermi level can be too high.", "These states are calculated without spin–orbit coupling, which would split Au 5d.", "The remaining notes are on the crystal's structure and ground state.", "r²SCAN can give a metal moments that are too large, or that the real one lacks, and can choose the wrong order."], "values": {"filled_shells": {"Y 4d": {"electrons_per_atom": 2.2, "centre_eV": -1.75, "lower_mark_eV": -5.0, "upper_mark_eV": -0.3}, "Au 5d": {"electrons_per_atom": 9.6, "centre_eV": -5.07, "lower_mark_eV": -5.3, "upper_mark_eV": -4.6}, "Zn 3d": {"electrons_per_atom": 9.9, "centre_eV": -7.36, "lower_mark_eV": -7.4, "upper_mark_eV": -7.3}}, "states_at_the_fermi_level_per_eV_per_atom": 0.66, "mean_states_per_eV_per_atom_in_ranges_from_the_fermi_level": {"−1.5 to 0 eV": 0.7, "−0.3 to 0 eV": 0.63, "0 to 0.3 eV": 0.69, "0 to 1.5 eV": 0.92}, "shares_at_the_fermi_level_percent": {"Y 4d": 71, "Au 5d": 3, "the rest": 26}, "states_at_the_fermi_level_per_eV_per_atom_of_its_element": {"Y 4d": 0.78, "Au 5d": 0.087, "Zn 3d": 0.01}}, "structure": {"cell": {"a": 5.051, "b": 19.541, "c": 5.075}, "sites": [["Y", "4c", 0, 0.0667, 0.25], ["Y", "4c", 0, 0.2486, 0.25], ["Y", "4c", 0, 0.43, 0.25], ["Au", "4c", 0, 0.6601, 0.25], ["Zn", "4c", 0, 0.8442, 0.25]], "relaxed_in": "r²SCAN", "starting_structure": "a calculated one from the Alexandria database"}, "ground_state": {"method": "r²SCAN", "program": "our DFT code", "energy_above_hull_meV_per_atom": 67, "magnetic_order": "antiferromagnetic"}, "notes_on_the_results": {"notes": ["Within 1.5 eV of the Fermi level the density of states, per eV and atom and averaged over about 0.1 eV, is highest (1.10) at the upper end of that range. Within 1.5 eV of the Fermi level it is lowest (0.50) at −1.40 eV."]}, "run_times": {"this_property": ["Our DFT code, r²SCAN single point with density of states, 2 runs (20 atoms, 112 k-points, 637-point k-mesh for the density of states, spin-polarised): 4.2 to 5.3 min each on 16 vCPUs (AMD EPYC)."]}}